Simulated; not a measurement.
{"formula": "Ba6Pt2P", "space_group": "C2/m", "property": "optical response and colour of a metal", "method": {"name": "r²SCAN+rVV10", "program": "dft", "known_error": "In our tests on 21 metals, its reflectance near 633 nm missed the measured one by 4 percentage points in the median, but by 19 to 28 in copper, TiN and AuAl₂, and in an earlier test by 38 in VN."}, "notes": ["The spectrum is that of independent particles, without local fields or spin–orbit coupling. The free electrons' damping isn't calculated, but taken as 0.1 eV. The transitions between bands are smeared by 0.1 eV, and their lifetimes, which would smooth peaks and dips, are left out.", "A reflectance is a flat surface's at normal incidence, and the colour is that of its mirror reflection in daylight. They and ε are means over polarisations. The film is free-standing and has that mean ε, and the sunlight is AM1.5G. The sphere is far smaller than the wavelength, and a value for a range is a mean over photon energy. The dip is the lowest clear local minimum from 390 to 750 nm, and its place is only rough.", "Local fields would change ε most for light polarised perpendicular to its layers.", "The lowest plasmon is taken as the first energy at which ε₁ rises through zero with an ε₂ under 2, or under 5 if that zero is sharp. The strongest peak of energy loss can lie far higher."], "structure": {"cell": {"a": 19.955, "b": 4.58, "c": 9.402, "beta": 103.93}, "sites": [["Ba", "4i", 0.1623, 0, 0.1072], ["Ba", "4i", 0.1733, 0, 0.5668], ["Ba", "4i", 0.494, 0, 0.7658], ["Pt", "4i", 0.3332, 0, 0.6624], ["P", "2a", 0, 0, 0]], "relaxed_in": "r²SCAN+rVV10", "starting_structure": "a calculated one from the Alexandria database"}, "values": {"unscreened_plasma_energy_of_free_electrons_eV": 1.59, "least_unscreened_plasma_energy_over_polarisations_eV": 1.36, "polarisation_of_plasmon_and_onset": "in the direction in which the crystal conducts best", "lowest_plasmon_eV": 6.17, "interband_onset_eV": null, "reflectance_percent": {"450 nm": 19, "550 nm": 26, "633 nm": 32, "650 nm": 33}, "permittivity_at_633_nm": {"ε1": 0.38, "ε2": 6.1}, "dip_in_reflectance": {"wavelength_nm": 460, "reflectance_percent": 18}, "interband_ε2": {"0.5 eV": 28, "0.75 eV": 24, "1 eV": 17, "1.25 eV": 13, "1.5 eV": 7.7, "2 eV": 5.9, "3 eV": 4.6, "5 eV": 4.7}, "colour_CIELAB": {"L*": 58, "a*": 7, "b*": 12, "C*": 14}, "sunlight_absorbed_by_an_opaque_piece_percent": 62, "daylight_through_a_10_nm_film_percent": 63, "width_of_hyperbolic_range_eV": 0.0, "absorption_of_a_small_sphere_in_water_um2_per_um3": {"400 to 700 nm": 23, "700 to 1350 nm": 14}, "mean_interband_ε2_from_800_to_2500_nm": 17}, "ground_state": {"method": "r²SCAN+rVV10", "program": "dft", "energy_above_hull_meV_per_atom": 35, "magnetic_order": "none"}, "notes_on_the_results": {"notes": ["The free electrons' plasma energy is 1.59 eV (1.7 along b, 1.7 at 3° from c and 1.4 nearly perpendicular to the bc plane). The plasmon is given for light polarised in the direction in which the crystal conducts best. That polarisation's ε₁ first rises through zero at 0.31 eV, but with an ε₂ of 30 that is too damped to count as a plasmon. The lowest zero that is sharp, or has little loss, is the plasmon at 6.17 eV.", "Up to 8 eV, the mean ε₂ of the transitions between bands has a local peak of 6.3 at 4.0 eV. For light polarised in the direction in which the crystal conducts best, the ε₂ of the transitions between bands is already over 1 at 0.3 eV, the lowest energy that is looked at, so no onset is given. A clear window, in which it stays under 1 just above the plasmon, is looked for only where the plasmon lies under 5 eV.", "At 633 nm, by axis, ε is −0.45 + 4.9i at 20° from a, −0.17 + 6.8i along b and 1.8 + 6.6i at 34° from c. Depending on the polarisation, the reflectance runs from 26 to 36%, a contrast of 10 points.", "Between 0.5 and 5 eV, a small sphere of it in water absorbs with its most prominent peak at 2.16 eV, where its cross-section for each volume is 29 μm² per μm³ and ε is 0.11 + 4.0i for the polarisation that absorbs most. By 5 eV that cross-section has risen further, to 86. The sphere's plasmon needs ε₁ near −3.5 and a small ε₂.", "From 0.3 eV, the lowest energy that is looked at, to 2.26 eV, ε₁ is negative for one polarisation and positive for another, and that is the widest of several such stretches. But to count as hyperbolic it has to be larger in size than ε₂ in both, and no such range is 0.05 eV wide. Within that stretch it comes nearest at 1.08 eV, where ε is −6.1 + 18i at 37° from c and 4.3 + 13i at 51° from a."]}, "run_times": {"this_property": ["r²SCAN+rVV10 single point with independent-particle optics (9 atoms, 160 k-points, 80-point k-mesh for the optics, 200 bands, k·p interpolation between the k-points): 55 s on 16 vCPUs (AMD EPYC)."]}}